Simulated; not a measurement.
{"formula": "Co5Pt", "space_group": "Amm2", "property": "relaxed structure and formation energy", "method": {"name": "r²SCAN", "program": "dft", "known_error": "On magnetic metals in our tests, it missed measured formation enthalpies by 0.08 eV per atom and volumes by 2% on average. Its competing phases and elements may have used any of our builds. Put on one zero, their energies agreed within 0.13 meV per atom in nine of ten, but about one magnetic run in fifty ended in another state."}, "notes": ["A learned potential took the relaxation's first steps, and DFT finished it. No distortion of lower symmetry was looked for, except any that an order of spins or orbitals brings, so the crystal may be unstable against one.", "The values with spin–orbit coupling rest on a further run, with no atom moved and the spins started along c. All the others leave it out.", "The hull is built from a list of measured and predicted phases of these elements, in the same method. Most of those were relaxed by a learned potential and then loosely by DFT, which in a few left the potential's cell as it was.", "In our tests the cohesive energies of 22 transition metals missed by 0.4 eV per atom on average, and a compound carries its elements' errors in proportion.", "The states at the Fermi level are averaged over about 0.1 eV.", "A label such as Co1 counts that element's sites, in the structure's order.", "The formation energy is relative to ferromagnetic fcc Co (lower in r²SCAN than its usual form) and fcc Pt.", "r²SCAN puts the magnetic metals Cr, Fe and Co too low in energy beside many of their compounds, so one that has been made can seem unstable, most of all where that element is among its competing phases. In our tests, the formation energies of CoSb, Co₂P, Zr₂Co, HfCo₂, FeGe, FeSi and Cr₃Si lay about 0.1 to 0.2 eV per atom above measured ones, but those of Pt's alloys with Cr or Fe (CrPt₃, FePt, FePt₃ and Fe₃Pt) lay about as far below.", "r²SCAN can give a metal moments that are too large, or that the real one lacks, and can choose the wrong order."], "caution": "Some of these results are doubtful; see the notes after them.", "values": {"formation_energy_eV_per_atom": -0.012, "energy_above_hull_meV_per_atom": 66, "cohesive_energy_eV_per_atom": 4.9, "band_gap_eV": 0.0, "states_at_fermi_level_per_eV_per_atom": 0.79, "unenhanced_sommerfeld_coefficient_mJ_per_K2_per_mol_of_atoms": 1.87, "density_g_per_cm3": 11.67, "volume_Å3_per_atom": 11.62, "magnetic_order": "ferromagnetic", "kind_of_order_is_decided_in_this_method": true, "net_moment_μB_per_formula_unit": 9.59, "formation_energy_with_spin_orbit_eV_per_atom": -0.011, "band_gap_with_spin_orbit_eV": 0.0, "states_at_fermi_level_with_spin_orbit_per_eV_per_atom": 0.81, "dimensions_of_bonding": 3, "is_polar": true, "nearest_neighbours_Å": {"Co–Co": 2.42, "Co–Pt": 2.55}, "neighbours": {"Co1": "10 Co at 2.46 to 2.71 Å and 2 Pt at 2.58 Å [anticuboctahedron]", "Co2": "8 Co at 2.47 to 2.71 Å and 4 Pt at 2.55 Å [anticuboctahedron]", "Co3": "12 Co at 2.46 to 2.60 Å [anticuboctahedron]", "Co4": "10 Co at 2.42 to 2.60 Å and 2 Pt at 2.61 Å [anticuboctahedron]", "Co5": "10 Co at 2.42 to 2.60 Å and 2 Pt at 2.60 Å [anticuboctahedron]", "Pt": "10 Co at 2.55 to 2.61 Å and 2 Pt at 2.60 Å [anticuboctahedron]"}, "lowest_mixture_of_other_formulas": [{"formula": "Co3Pt", "space_group": "P6_3/mmc", "share_of_atoms": 0.667, "formation_energy_eV_per_atom": -0.117, "structure_is_from": "the Materials Project"}, {"formula": "Co", "share_of_atoms": 0.333}], "energy_above_that_mixture_meV_per_atom": 66}, "structure": {"cell": {"a": 4.083, "b": 2.604, "c": 13.111}, "sites": [["Co", "2a", 0, 0, 0], ["Co", "2a", 0, 0, 0.3186], ["Co", "2a", 0, 0, 0.6589], ["Co", "2b", 0.5, 0, 0.2066], ["Co", "2b", 0.5, 0, 0.5507], ["Pt", "2b", 0.5, 0, 0.8791]], "relaxed_in": "r²SCAN", "before_relaxation": {"source": "a calculated one from the Alexandria database", "space_group": "Amm2", "cell": {"a": 4.116, "b": 2.6, "c": 13.277}, "sites": [["Co", "2a", 0, 0, 0], ["Co", "2a", 0, 0, 0.319], ["Co", "2a", 0, 0, 0.659], ["Co", "2b", 0.5, 0, 0.2092], ["Co", "2b", 0.5, 0, 0.5535], ["Pt", "2b", 0.5, 0, 0.8817]]}}, "notes_on_the_results": {"notes": ["Another structure of this formula, one from Alexandria in space group P-62m, lies 20 meV per atom below the crystal. That structure has a formation energy of −0.032 eV per atom and 11.6 Å³ per atom, and is listed with 6 atoms in its primitive cell. On its own mesh of k-points, that structure's gap is zero in r²SCAN."]}, "run_times": {"relaxation_and_ground_state": ["The learned potential PET-OMat, first guess at the structure, which DFT may not use (6 atoms): 12 s on 4 vCPUs (Intel Xeon).", "r²SCAN single point, 24 runs (6 atoms): from 15 s (120 k-points, spin-polarised) to 70 s (630 k-points, spin-polarised, light settings) on 4 vCPUs (AMD EPYC), summing to 13 min.", "r²SCAN single point, 26 runs (12 atoms, spin-polarised): from 12 s (432 k-points, light settings) to 80 s (400 k-points, light settings) on 16 vCPUs (AMD EPYC), summing to 14 min.", "r²SCAN relaxation, 7 runs (spin-polarised): from 13 s (6 atoms, 480 k-points, 4 steps) to 37 s (12 atoms, 270 k-points, 8 steps) on 16 vCPUs (AMD EPYC), summing to 2.8 min.", "r²SCAN single point (6 atoms, 630 k-points, spin-polarised, light settings): 2.2 min on 4 vCPUs (AMD EPYC).", "r²SCAN single point with band energies (6 atoms, 1,260 k-points, bands at 490 k-points, spin-polarised): 20 s on 16 vCPUs (AMD EPYC).", "r²SCAN single point with density of states (6 atoms, 288 k-points, 2,304-point k-mesh for the density of states, spin-polarised): 21 s on 16 vCPUs (AMD EPYC).", "r²SCAN+SOC single point with density of states (6 atoms, 288 k-points, 2,304-point k-mesh for the density of states): 43 s on 16 vCPUs (AMD EPYC).", "Together these used 5.8 vCPU-hours."]}}